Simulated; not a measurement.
{"formula": "HfO2", "space_group": "P2_1/c", "property": "a dopant's or impurity's charge states, levels and formation energy", "of": {"defect": "Na on Hf's site"}, "series": ["Guests on Hf's site in HfO2 (P2_1/c)", "Na on Hf's site in different crystals"], "results": {"r²SCAN": {"method": {"name": "r²SCAN supercell at one k-point, searched from several starting structures in PBEsol, corrected for its size, and set against HSE06's band edges, with the energies of the states that are stable or nearly so from a larger supercell of 144 atoms", "program": "VASP 6.6.1 for the supercells and the alignment of the band edges, and our DFT code for the host's permittivities, gap in HSE06 and competing phases, with our own scripts for the search, the relaxations and the size correction", "known_error": "As it's run here, against 16 measured levels of s and p elements on a site (12 in Si or Ge), this method was 0.09 eV off on average, or 7% of the gap (34% at worst), where guessing mid-gap is 31% off. That passed our mark. It gave no value for 2 more. The tests of the method as it's run here weren't blind: the calculation, and our rules for which values count, were refined after results on those cases had been seen, though nothing was fitted to them. Localised holes have come out as much as 0.8 eV too deep, which for Zn in Ga₂O₃ was 108% of the measured depth. Formation energies were checked only for 8 interstitial 3d metals in Si, and were 0.43 eV (16%) from measured ones on average, and mostly too low.", "formation_energies": "They are VASP's, all lowered by 0.02 eV, which is our DFT code's difference from it on single points at a charge of −3, each with its own elements. That is because VASP's PAW files here are lighter."}, "values": {"host_band_gap_in_HSE06_eV": 5.68, "stable_charges": null, "transition_levels": [{"charges": "0/-1", "above_valence_band_eV": null, "below_conduction_band_eV": null}, {"charges": "-1/-2", "above_valence_band_eV": null, "below_conduction_band_eV": null}, {"charges": "-2/-3", "rests_on": "the carrier's orbital in the distorted cell without it, which avoids self-interaction", "above_valence_band_eV": 1.65, "below_conduction_band_eV": 4.03, "kind": "hole localised at the defect"}], "formation_energy_with_fermi_level_at_valence_band_top_eV": {"0": null, "-1": 6.2, "-2": 7.42, "-3": 9.08}, "formation_energy_with_fermi_level_in_mid_gap_eV": 0.55, "growth_for_these_energies": {"favours_the_defect": "most", "chemical_potentials_from_elements_at_0_K_eV": {"Na": -2.29, "Hf": -9.21}, "in_equilibrium_with": ["O₂ gas at 1000 K and 1 bar", "solid Na₂HfO₃ (structure by analogy)"]}, "unpaired_electrons": {"-1": 0, "-2": 1, "-3": 0}, "capture_of_a_carrier": {"charge_before": -2, "captures": "electron", "zero_phonon_line_eV": 4.03, "relaxation_energy_eV": 1.4, "mean_phonon_energy_meV": 58, "huang_rhys_factor": 24.1, "classical_barrier_to_nonradiative_capture_eV": 1.24, "emission_peak_if_radiative_eV": 2.64, "emission_width_at_300_K_eV": 0.75}}, "bader_charges": {"method": "Bader's partition of r²SCAN's density in our DFT code, on VASP's structures and spins, in units of e. They are usually much smaller than formal charges.", "by_the_cell's_charge": {"+1": {"guest": 0.86, "atom_that_it_replaces": 2.73, "nearest_neighbours": [{"element": "O", "count": 5, "mean_charge": -1.13, "in_the_perfect_crystal": -1.38}]}, "−1": {"guest": 0.87, "atom_that_it_replaces": 2.73, "nearest_neighbours": [{"element": "O", "count": 7, "mean_charge": -1.18, "in_the_perfect_crystal": -1.37}]}, "−3": {"guest": 0.87, "atom_that_it_replaces": 2.73, "nearest_neighbours": [{"element": "O", "count": 7, "mean_charge": -1.35, "in_the_perfect_crystal": -1.37}]}}}, "second_code": {"method": "Our DFT code repeated the stable states in r²SCAN as single points on VASP's structures and spins, with its own PAW files and its own energies of the elements. It then searched each for a lower electronic state, with the spin free and the atoms held. The structures, the band edges, any change in a larger supercell and any hydrogen-like estimate are taken from the first calculation, so those aren't checked. For a localised carrier only the closed shell at its structure was repeated, since its energy is taken from that.", "levels_above_valence_band": {"(−2/−3)": {"VASP_eV": 1.65, "dft_eV": 1.67, "difference_as_percent_of_the_gap": 0.3}}, "formation_energy_from_the_elements_in_mid_gap": {"VASP_eV": 7.49, "dft_eV": 7.47, "difference_as_percent": -0.2}, "search_by_charge": {"+1": "It found no state more than 0.05 eV lower.", "−1": "It found no state more than 0.05 eV lower.", "−3": "It found no state more than 0.05 eV lower."}}}, "HSE06": {"method": {"name": "HSE06 supercell at one k-point, with the atoms relaxed from where r²SCAN left them after a search in PBEsol, and from its own state with a further hole, and corrected for its size, with r²SCAN's changes of energy in a larger supercell of 144 atoms", "program": "Our DFT code, after the semilocal runs in VASP 6.6.1, with our own scripts for the search, the relaxations and the size correction", "known_error": "As it's run here, against 18 measured levels of s and p elements on a site (13 in Si or Ge), this method was 0.08 eV off on average, or 9% of the gap (36% at worst), and mostly too high, where guessing mid-gap is 32% off. That passed our mark. The tests of the method as it's run here weren't blind: the calculation, and our rules for which values count, were refined after results on those cases had been seen, though nothing was fitted to them. It usually binds a localised hole less deeply than the study in r²SCAN does."}, "values": {"host_band_gap_eV": 5.72, "stable_charges": [1, 0, -1, -3], "transition_levels": [{"charges": "+1/0", "above_valence_band_eV": 0.7, "below_conduction_band_eV": 5.02}, {"charges": "0/-1", "above_valence_band_eV": 1.46, "below_conduction_band_eV": 4.26}, {"charges": "-1/-3", "above_valence_band_eV": 1.64, "below_conduction_band_eV": 4.08}], "further_charges_may_be_stable": true}}, "DD-RSH-CAM": {"method": {"name": "DD-RSH-CAM supercell at one k-point, with the atoms relaxed from where r²SCAN left them after a search in PBEsol, and from its own state with a further hole, and corrected for its size, with r²SCAN's changes of energy in a larger supercell of 144 atoms", "program": "Our DFT code, after the semilocal runs in VASP 6.6.1, with our own scripts for the search, the relaxations and the size correction", "known_error": "As it's run here, against 16 measured levels of s and p elements on a site (13 in Si or Ge), this method was 0.10 eV off on average, or 10% of the gap (42% at worst), and mostly too high, where guessing mid-gap is 31% off. That passed our mark. It gave no value for 2 more. The tests of the method as it's run here weren't blind: the calculation, and our rules for which values count, were refined after results on those cases had been seen, though nothing was fitted to them. Localised holes have come out over 1 eV too deep, which for Li in MgO is over 150% of the measured depth."}, "values": {"host_band_gap_eV": 6.84, "stable_charges": [1, 0, -1, -3], "transition_levels": [{"charges": "+1/0", "above_valence_band_eV": 1.46, "below_conduction_band_eV": 5.39}, {"charges": "0/-1", "above_valence_band_eV": 2.25, "below_conduction_band_eV": 4.59}, {"charges": "-1/-3", "above_valence_band_eV": 2.38, "below_conduction_band_eV": 4.46}], "further_charges_may_be_stable": true}}}, "agreement": "The functionals HSE06 and DD-RSH-CAM agree that this defect can turn positive (a donor level) or negative (an acceptor level), and that it is stable at a charge of +1, 0, −1 and −3. A level counts here however deep it is, and needn't dope the crystal. Further charges may be stable in each. The defect has no settled list of charges in r²SCAN. Of the levels that can be compared, (+1/0) differs most: HSE06 and DD-RSH-CAM put it 12% and 21% of the way up their gaps, and differ by 9% of the gap. Levels that aren't settled in r²SCAN are left out of this comparison, and may differ more. These results aren't independent: the hybrids start from r²SCAN's structures and spins, from each other's, or from their own with a further hole, and try no other charge, and r²SCAN takes HSE06's band edges.", "formation_energy_from_the_elements_in_mid_gap": {"about": "The guest comes from its element at 0 K, and any atom that it replaces returns to its own, so no compound limits their chemical potentials. The Fermi level is in the middle of HSE06's gap, and each method has its own lowest charge there. The elements have r²SCAN's structures and magnetic orders in each method, but for weak moments and moves worth under 0.05 eV, and any change that r²SCAN found in a larger supercell is added in each, unless the notes on HSE06 say otherwise. Unless it's noted otherwise, the r²SCAN and rev-vdW-DF2 values are VASP's, shifted by our DFT code's difference from it on single points in r²SCAN. The HSE06 value comes from the same code and supercells as its levels, with no dispersion forces. The rev-vdW-DF2 value comes from single points in VASP on r²SCAN's structures and spins, at each charge within 0.5 eV of the lowest in r²SCAN. HSE06's and rev-vdW-DF2's formation energies haven't been checked against measurements. HSE06's value rests on elemental Hf, and a hybrid is poorly suited to a metal with partly filled d bands.", "r²SCAN": {"program": "VASP, shifted towards our DFT code", "charge": -3, "energy_eV": 7.47}, "HSE06": {"program": "our DFT code", "charge": -3, "energy_eV": 7.73, "by_charge_with_fermi_level_at_valence_band_top_eV": {"+1": 10.87, "0": 11.57, "−1": 13.03, "−3": 16.32}}, "rev-vdW-DF2": {"program": "VASP, shifted towards our DFT code", "charge": -3, "energy_eV": 7.15}, "agreement": {"on_the_sign": "they agree", "spread_eV": 0.58, "spread_as_percent_of_the_mean_size": 8}}, "explaining_quantities": {"about": "These are for the first supercell, and the charges that came out stable, except those whose energy is only an estimate. Each functional relaxes from the last one's structure, and stops once it's predicted to gain under 8 meV more (16 in r²SCAN, after its first step), so distances may be a few hundredths of an Å off its own minimum, or still the last one's. One k-point can split bonds that should be equal, by as much as 6% for a soft centre in a narrow gap, and so a splitting of that size doesn't show a real distortion. A guest's move off its site may be false too. Orbitals are Kohn–Sham ones at the supercell's one k-point, which misses the band edges, and count from that functional's own valence-band top with no correction for the cell's charge, so they aren't transition levels. The nearest atoms needn't all be bonded.", "host_band_edges_on_r²SCAN's_structure_with_the_mean_potentials_aligned": {"r²SCAN": {"valence_band_top_eV": 0.0, "conduction_band_bottom_eV": 4.55}, "HSE06": {"valence_band_top_eV": -0.7, "conduction_band_bottom_eV": 4.98}}, "host_static_permittivity_in_r²SCAN_principal_values": [14.6, 18.2, 20.1], "r²SCAN": {"moments_and_shares": "within VASP's atomic spheres", "nearest_atoms_of_the_replaced_atom_Å": {"O": [2.04, 2.05, 2.13, 2.14, 2.16, 2.24, 2.25]}, "by_charge": {"+1": {"is_settled": false, "nearest_atoms_Å": {"O": [2.04, 2.09, 2.15, 2.16, 2.17, 2.52, 2.58]}, "guest_off_its_site_Å": 0.69, "largest_move_of_a_host_atom_Å": 1.41, "the_cell's_moment_μB": 0, "highest_filled_orbital": {"eV": -0.09, "percent_on_the_guest": 0}, "lowest_empty_orbital": {"eV": 2.9, "percent_on_the_guest": 0}}, "-1": {"is_settled": false, "nearest_atoms_Å": {"O": [2.18, 2.2, 2.2, 2.28, 2.32, 2.39, 2.41]}, "guest_off_its_site_Å": 0.21, "largest_move_of_a_host_atom_Å": 0.95, "the_cell's_moment_μB": 0, "highest_filled_orbital": {"eV": 0.3, "percent_on_the_guest": 0}, "lowest_empty_orbital": {"eV": 3.87, "percent_on_the_guest": 0}}, "-2": {"is_settled": false, "nearest_atoms_Å": {"O": [2.2, 2.26, 2.3, 2.33, 2.34, 2.37, 2.45]}, "guest_off_its_site_Å": 0.06, "largest_move_of_a_host_atom_Å": 0.35, "percent_of_the_trapped_carrier_on_the_guest": 1}, "-3": {"is_settled": false, "no_atom_moved_in_this_functional": true, "nearest_atoms_Å": {"O": [2.18, 2.2, 2.28, 2.32, 2.36, 2.37, 2.46]}, "guest_off_its_site_Å": 0.06, "largest_move_of_a_host_atom_Å": 0.19, "the_cell's_moment_μB": 0, "highest_filled_orbital": {"eV": 0.06, "percent_on_the_guest": 0}, "lowest_empty_orbital": {"eV": 4.87, "percent_on_the_guest": 0}}}}, "HSE06": {"moments_and_shares": "Hirshfeld's and Voronoi's, in our DFT code", "nearest_atoms_of_the_replaced_atom_Å": {"O": [2.04, 2.05, 2.13, 2.14, 2.16, 2.24, 2.25]}, "by_charge": {"+1": {"nearest_atoms_Å": {"O": [2.04, 2.09, 2.14, 2.16, 2.16, 2.5, 2.51]}, "guest_off_its_site_Å": 0.68, "largest_move_of_a_host_atom_Å": 1.44, "the_cell's_moment_μB": 0, "highest_filled_orbital": {"eV": -0.08, "percent_on_the_guest": 0}, "lowest_empty_orbital": {"eV": 5.33, "percent_on_the_guest": 0}}, "0": {"nearest_atoms_Å": {"O": [2.14, 2.18, 2.25, 2.29, 2.33, 2.39, 2.4]}, "guest_off_its_site_Å": 0.27, "largest_move_of_a_host_atom_Å": 1.07, "the_cell's_moment_μB": 1, "moment_on_the_guest_μB": 0.01, "highest_filled_orbital": {"eV": -0.04, "percent_on_the_guest": 0}, "lowest_empty_orbital": {"eV": 2.45, "percent_on_the_guest": 1}}, "-1": {"nearest_atoms_Å": {"O": [2.17, 2.19, 2.2, 2.29, 2.31, 2.37, 2.41]}, "guest_off_its_site_Å": 0.2, "largest_move_of_a_host_atom_Å": 0.99, "the_cell's_moment_μB": 0, "highest_filled_orbital": {"eV": 0.35, "percent_on_the_guest": 1}, "lowest_empty_orbital": {"eV": 5.55, "percent_on_the_guest": 0}}, "-3": {"nearest_atoms_Å": {"O": [2.18, 2.2, 2.27, 2.33, 2.35, 2.38, 2.46]}, "guest_off_its_site_Å": 0.06, "largest_move_of_a_host_atom_Å": 0.19, "the_cell's_moment_μB": 0, "highest_filled_orbital": {"eV": 0.07, "percent_on_the_guest": 0}, "lowest_empty_orbital": {"eV": 6.04, "percent_on_the_guest": 0}}}}, "DD-RSH-CAM": {"moments_and_shares": "Hirshfeld's and Voronoi's, in our DFT code", "nearest_atoms_of_the_replaced_atom_Å": {"O": [2.05, 2.05, 2.13, 2.14, 2.15, 2.24, 2.25]}, "by_charge": {"+1": {"nearest_atoms_Å": {"O": [2.03, 2.09, 2.14, 2.16, 2.17, 2.5, 2.53]}, "guest_off_its_site_Å": 0.66, "largest_move_of_a_host_atom_Å": 1.48, "the_cell's_moment_μB": 0, "highest_filled_orbital": {"eV": -0.09, "percent_on_the_guest": 0}, "lowest_empty_orbital": {"eV": 6.7, "percent_on_the_guest": 0}}, "0": {"nearest_atoms_Å": {"O": [2.13, 2.19, 2.24, 2.29, 2.35, 2.4, 2.41]}, "guest_off_its_site_Å": 0.29, "largest_move_of_a_host_atom_Å": 1.11, "the_cell's_moment_μB": 1, "moment_on_the_guest_μB": 0.01, "highest_filled_orbital": {"eV": -0.04, "percent_on_the_guest": 0}, "lowest_empty_orbital": {"eV": 4.08, "percent_on_the_guest": 2}}, "-1": {"nearest_atoms_Å": {"O": [2.18, 2.19, 2.19, 2.3, 2.31, 2.39, 2.42]}, "guest_off_its_site_Å": 0.2, "largest_move_of_a_host_atom_Å": 0.99, "the_cell's_moment_μB": 0, "highest_filled_orbital": {"eV": 0.3, "percent_on_the_guest": 1}, "lowest_empty_orbital": {"eV": 6.76, "percent_on_the_guest": 0}}, "-3": {"nearest_atoms_Å": {"O": [2.18, 2.2, 2.28, 2.32, 2.37, 2.38, 2.47]}, "guest_off_its_site_Å": 0.06, "largest_move_of_a_host_atom_Å": 0.2, "the_cell's_moment_μB": 0, "highest_filled_orbital": {"eV": 0.05, "percent_on_the_guest": 0}, "lowest_empty_orbital": {"eV": 7.16, "percent_on_the_guest": 0}}}}}, "structure": {"host": {"relaxed_in": "r²SCAN", "relaxed_by": "our DFT code", "cell": {"a": 5.113, "b": 5.182, "c": 5.295, "beta": 99.47}, "sites": [["Hf", "4e", 0.2237, 0.0419, 0.2917], ["O", "4e", 0.052, 0.7423, 0.5215], ["O", "4e", 0.4299, 0.1661, 0.6561]], "starting_structure": "a measured one from the Crystallography Open Database"}, "defect_in_r²SCAN": {"supercell_vectors_Å": [[5.978, -5.182, -5.23], [5.978, 5.182, -5.23], [3.385, 0.0, 10.441]], "the_16_nearest_atoms_from_the_guest_by_charge_Å": {"+1, not settled": [["O", 1.95, 0.36, 0.5], ["O", -0.1, -1.51, -1.45], ["O", -1.1, 1.35, 1.26], ["O", -0.55, 1.25, -1.66], ["O", -0.59, -1.57, 1.38], ["O", 2.0, 1.48, -0.36], ["O", 1.54, 0.79, 1.91], ["Hf", -1.55, -2.5, -0.32], ["O", -2.79, -1.01, 0.43], ["Hf", -2.05, -0.38, 2.29], ["Hf", -1.55, 2.66, -0.31], ["Hf", -1.09, -0.34, -2.95], ["Hf", 0.15, 2.32, 2.67], ["Hf", 1.0, 2.27, -2.56], ["O", -2.4, -1.74, -2.19], ["O", -3.28, 1.57, -0.64]], "-1, not settled": [["O", -0.67, -1.42, -1.51], ["O", 1.96, -0.94, 0.35], ["O", 1.2, 1.82, 0.26], ["O", -1.15, -1.46, 1.32], ["O", 1.11, 1.21, 1.63], ["O", -1.03, 1.31, -1.71], ["O", -1.62, 1.35, 1.15], ["Hf", -2.13, -2.37, -0.39], ["Hf", 2.62, -0.29, 2.11], ["Hf", -2.06, 2.71, -0.37], ["Hf", -1.67, -0.26, -2.99], ["Hf", -2.6, -0.27, 2.24], ["Hf", -0.42, 2.37, 2.58], ["O", -3.4, -0.96, 0.39], ["O", 1.3, -1.62, 2.95], ["Hf", 0.41, 2.38, -2.7]], "-2, not settled": [["O", 1.2, 1.68, -0.75], ["O", -0.69, -1.51, -1.53], ["O", 0.78, 0.69, 2.06], ["O", 2.09, -0.99, 0.28], ["O", -1.17, -1.61, 1.23], ["O", -1.69, 1.26, 1.08], ["O", -1.23, 1.18, -1.75], ["Hf", 2.44, -0.32, 2.23], ["Hf", -2.17, -2.5, -0.45], ["Hf", -2.59, -0.38, 2.12], ["Hf", -2.15, 2.57, -0.43], ["Hf", 0.47, 2.18, -2.55], ["Hf", -0.4, 2.17, 2.58], ["Hf", -1.73, -0.37, -3.02], ["O", -3.39, -1.01, 0.25], ["O", 1.31, -1.91, 2.87]], "-3, not settled": [["O", 1.87, -1.08, 0.31], ["O", 1.2, 1.68, -0.76], ["O", -0.72, -1.51, -1.55], ["O", 0.79, 0.74, 2.06], ["O", -1.2, -1.61, 1.24], ["O", -1.71, 1.26, 1.07], ["O", -1.24, 1.19, -1.77], ["Hf", 2.41, -0.37, 2.11], ["Hf", -2.19, -2.5, -0.46], ["Hf", -2.61, -0.35, 2.14], ["Hf", -2.16, 2.58, -0.44], ["Hf", 0.46, 2.18, -2.57], ["Hf", -0.43, 2.17, 2.59], ["Hf", -1.76, -0.37, -3.04], ["O", -3.4, -1.0, 0.24], ["O", 1.28, -1.9, 2.89]]}}}, "notes": {"on all the methods": ["Charges from +1 to −3 were calculated, in a supercell of 72 atoms whose images lie 9.5 Å apart. There, at one mean-value k-point, away from Γ, VASP relaxed 100 defect structures with PBEsol, and then, with r²SCAN, the best at each charge that the defect held. A relaxation stops, often at its first step in the second functional, once it is predicted to gain under 4 meV more in the first or 8 meV in the second (16 after its first step), and that gain is counted. One that runs out of steps may have up to 50 meV left. The size correction (after Kumagai and Oba) uses a static permittivity of 15 to 20 by axis. Of the structures in PBEsol, 40 began from random distortions, at charges of +1, 0, −1 and −3, and 32 of these came to no usable end. Where PBEsol left other forms near the best there, the lowest few were relaxed in r²SCAN too. Last, three in PBEsol began from the best structure of a nearby charge. That stage found no clearly lower state that is counted.", "This Na has no valence electron left to give once the defect's charge is −3, so at −1 and +1 the further holes are on the host's atoms.", "Only the nearest neighbours are listed, so longer bonds may be left out.", "Every value leaves out spin–orbit coupling, which in r²SCAN hardly changes the host's gap.", "The host was relaxed with its symmetry kept. On a coarser k-mesh that both codes took, VASP's gap with the supercell's PAW files differs from our DFT code's in HSE06 by −0.087 eV (−1.5%), and in DD-RSH-CAM by −0.165 eV (−2.4%). The conduction-band bottom is set by our DFT code's gap, so depths below it from VASP's cells would change by as much against VASP's own.", "DD-RSH-CAM's share of exact exchange comes from the electronic permittivity in r²SCAN, and wasn't made self-consistent. Fitted to the screening in the random-phase approximation on r²SCAN's bands, its inverse range is 1.51 Å⁻¹.", "The search can still miss a lower structure. In 91 settled defects of a random sample, twelve further random starting structures at each charge that they held lowered the least energy at some Fermi level by over 0.1 eV in 11, in r²SCAN's first supercell. The median of those falls was 0.4 eV (17% of the gap), and the largest 1.9 eV. Counting unstable charges too, 27 of 424 states fell by over 0.1 eV. This record's values include no such further random structures.", "To scale any error here, 0.1 eV is 1.8% of this crystal's gap in HSE06. The tests and other runs of ours that the methods' notes cite mostly used earlier builds of the programs."], "on r²SCAN": ["Aligned by the mean electrostatic potential, HSE06's valence-band top lies 0.70 eV below r²SCAN's, and its conduction-band bottom 0.43 eV above r²SCAN's, whose gap is 4.55 eV with the supercell's settings. Unless it is said below, a deep level stays put while those edges move, so its depth changes by that edge's shift.", "With r²SCAN, VASP also relaxed the states that are stable or nearly so in a larger supercell, of 144 atoms whose images lie 12.4 Å apart, and corrected them likewise. That changed their energies by +0.03 eV at +1, +0.08 eV at −1, +0.01 eV at −2 with the hole trapped and +0.05 eV at −3. The results include those changes, while the structures and the relaxation that follows a capture are the first cell's. Any other charge takes the change of the nearest one that was repeated without a trapped carrier. Counting from the valence-band top, the first cell alone gave (+1/−1) unsettled at 0.86 eV; (−1/−2) unsettled at 1.29 eV; (−2/−3) at 1.61 eV.", "The level (0/−1) isn't settled: at a charge of 0, its hole might trap itself in so polar a crystal, and no distortion that would trap it was calculated. Whatever that state's energy, the charges +1 and −1 cross 0.89 eV above the valence-band top and 4.80 eV below the conduction-band bottom, so the acceptor level is at least that deep. The level (−1/−2) isn't settled, since if the localised hole comes out too deep, it comes out too near the valence band. The crossing (−1/−3) doesn't depend on that, and lies 1.44 eV above the valence-band top. At the level (−2/−3) the hole is localised on a single O (one with 2 Hf and 1 Na neighbours). Its energy is taken from the orbital that it empties, in the distorted cell with that orbital filled, since r²SCAN would spread it out, and moves with the valence-band top from r²SCAN to HSE06.", "At a charge of −3, it has 7 O at 2.18 to 2.46 Å, where Hf had 7 O at 2.04 to 2.25 Å. At a charge of −1, it has 7 O at 2.18 to 2.41 Å, where Hf had 7 O at 2.04 to 2.25 Å, and one O atom has moved 1.0 Å off its site, and two O have formed a bond of 1.51 Å. At a charge of +1, it has 5 O at 2.04 to 2.17 Å, where Hf had 7 O at 2.04 to 2.25 Å (of which 2 O are now 2.52 to 2.58 Å away), and lies 0.7 Å off the site, and one O atom has moved 1.4 Å off its site, and two O have formed a bond of 1.42 Å. At a charge of −2 the defect has the localised hole. 60% of its orbital is on one O, with 23% on another O nearby. The first O's 2 bonds to Hf, of 1.93 to 2.00 Å, lengthen by 0.09 Å, and its bond to Na, of 2.18 Å, lengthens by 0.14 Å. The O moves 0.23 Å relative to those neighbours.", "At a charge of −2 the defect can capture an electron from the conduction-band bottom, which frees 4.03 eV. The atoms then move, by 3.1 amu^½ Å in mass-weighted distance, and give 1.40 eV to phonons, so the emission peaks at 2.64 eV. Of that relaxation, 0.30 eV is the correction for the cell's size, mostly for the ions' polarisation beyond it. The motion and its forces are only those within the cell. By the forces that set off that motion, the phonons' mean energy is 58 meV, and so the Huang–Rhys factor is 24. That makes the band 0.67 eV wide at half its height in the cold, and 0.75 eV at 300 K. The two states' parabolas cross 1.2 eV up, which is the classical barrier to capture without light. Any error in HSE06's gap passes into these energies. Stiff modes rule the phonons' mean energy, so the Huang–Rhys factor is a lower bound. In our tests of an earlier version of this method in GaN, emission peaks were 0.15 to 0.9 eV too low, or 4 to 26% of its gap.", "These further numbers aren't settled. A state at a charge of 0 isn't counted, since this method can't put a further, loosely held hole on the same footing as the trapped first one. If it is counted, then by r²SCAN's own states, at +1, 0, −1, −2 and −3, without the trapped one, (+1/0) lies 0.40 eV above the valence-band top, and (0/−1) lies 1.37 eV above the valence-band top.", "By this method a hole also traps itself in the perfect crystal, by 0.40 eV, so no more than the rest of its depth binds it to the defect. Whether a charge more positive than 0 is stable isn't known, since that turns on an energy that this method can't give.", "These numbers aren't settled, and are only for information. The charges that came out stable are +1, −1, −2 and −3. With the Fermi level at the valence-band top, the formation energy came out at 4.43 eV at a charge of +1 and 6.09 eV or less at 0. A bound isn't a run's energy, but that of the next charge with a weakly bound carrier added. Counted from the valence-band top, the runs put the level (+1/−1) at 0.89 eV and the level (−1/−2) at 1.22 eV.", "O₂ is taken as no richer than at 1000 K and 1 bar, and all else is at 0 K. With the Fermi level less than 2.66 eV below the conduction-band bottom its energy is below zero, so it would form until it had pushed the Fermi level back.", "The charge −2 is stable by only 0.21 eV, which is within this method's error, so it may not be stable at all. HSE06 often makes so wide a gap too narrow, by a few tenths of an eV or, in the widest, by over 2 eV, so levels may lie further from one edge or both than is given, and one just inside the true gap may be missed. The edges' error also passes into the formation energies of charged states, and of those with a shallow or localised carrier.", "The chemical potentials rest on energies at 0 K in r²SCAN, by our DFT code, of the elements, the host and any competing phases, each relaxed within its symmetry and searched for lower magnetic states in small cells. Those phases were picked from lists of known and predicted crystals by earlier calculations and learned potentials' estimates, so one may have been missed. Unmeasured cells that seem to be only the host with a little of the guest weren't counted.", "The potentials depend on a compound of which our lists have no measured structure. If it isn't really so stable, the defect would usually cost less.", "Between the charges +1 and −1 this Na's Bader charge changes by only 0.01 e, so the carriers that make that difference probably lie mostly on the host's atoms.", "Between the charges −1 and −3 this Na's Bader charge changes by only 0.01 e, so the carriers that make that difference probably lie mostly on the host's atoms."], "on HSE06": ["Our DFT code then relaxed the perfect cell and seven of the defect's structures in HSE06, on the same lattice. The perfect cell's atoms hardly moved. The valence-band top and the gap of 5.72 eV are HSE06's by our DFT code for the crystal's own cell, whose atoms were relaxed likewise, but on a k-mesh and with its symmetry kept. That widened the gap by 0.04 eV.", "At each structure's end our DFT code searched for a lower electronic state, with the net spin free. The atoms were held in that search, so it can miss a state that is lower only once they have moved. For the states that count it found none more than 0.03 eV lower.", "At a charge of +1 the defect was also relaxed from this hybrid's state at a charge of 0, with a further hole put on another O nearby, which gave no clearly lower state with that hole trapped.", "With r²SCAN, VASP also relaxed the states that are stable or nearly so in a larger supercell, of 144 atoms whose images lie 12.4 Å apart, and corrected them likewise. That changed their energies by +0.03 eV at +1, +0.08 eV at −1, +0.01 eV at −2 and +0.05 eV at −3. HSE06 wasn't run in that cell, and its energies at those charges are given the same changes. Any other charge takes the change of the nearest one that was repeated without a trapped carrier. Where its own hole is spread and not trapped, that state takes the change of the one without it.", "As the Fermi level rises through the gap, the defect's charge goes from +1 to 0, then −1, then −3. (+1/0) lies 0.70 eV above the valence-band top and 5.02 eV below the conduction-band bottom. (0/−1) lies 1.46 eV above the valence-band top and 4.26 eV below the conduction-band bottom. (−1/−3) lies 1.64 eV above the valence-band top and 4.08 eV below the conduction-band bottom. It takes more than one electron at once (negative U), and there the charge −2 lies 0.27 eV higher.", "Counting from the valence-band top, the study from r²SCAN's energies, in HSE06's gap of 5.68 eV on r²SCAN's structure, has (+1/−1) unsettled at 0.89 eV; (−1/−2) unsettled at 1.22 eV; (−2/−3) at 1.65 eV. That study's energy at a charge of −2 isn't plain r²SCAN's, whose self-interaction tends to spread a carrier. The trapped hole's energy is taken from its orbital, as calculated in the same structure without that carrier. Not all of that study's levels are settled.", "At a charge of −3, it has 7 O at 2.18 to 2.46 Å, where Hf had 7 O at 2.04 to 2.24 Å. At a charge of −1, it has 7 O at 2.17 to 2.41 Å, where Hf had 7 O at 2.04 to 2.24 Å, and one O atom has moved 1.0 Å off its site, and two O have formed a bond of 1.46 Å. At a charge of 0, with one unpaired electron and 86% of the atoms' spin on two O, it has 7 O at 2.14 to 2.40 Å, where Hf had 7 O at 2.04 to 2.24 Å, and lies 0.3 Å off the site, and one O atom has moved 1.1 Å off its site, and two O have formed a bond of 1.31 Å. At a charge of +1, it has 5 O at 2.04 to 2.16 Å, where Hf had 7 O at 2.04 to 2.24 Å (of which 2 O are now 2.50 Å away), and lies 0.7 Å off the site, and one O atom has moved 1.4 Å off its site, and two O have formed a bond of 1.38 Å.", "The defect's own relaxation in HSE06 gained 0.13 eV at +1, 0.12 eV at 0, 0.05 eV at −1, 0.01 eV at −2 and 0.00 eV at −3. With self-interaction taken out, the study in r²SCAN traps a hole 1.65 eV from the valence-band top, at a charge of −2. Methods can differ by half an eV or more on such a carrier, even on one structure.", "The following capture's numbers are only for information, and aren't settled, since one of its two states isn't counted as stable. At a charge of −1 the defect can capture an electron from the conduction-band bottom, which frees 3.81 eV. The atoms then move, by 8.4 amu^½ Å in mass-weighted distance, and give 4.01 eV to phonons, which is more than that, so it gives off no light. Of that relaxation, 0.28 eV is the correction for the cell's size, mostly for the ions' polarisation beyond it. The motion and its forces are only those within the cell. By the forces that set off that motion, the phonons' mean energy is 46 meV, and so the Huang–Rhys factor is 88. The two states' parabolas cross 0.00 eV up, which is the classical barrier to capture without light. Any error in HSE06's gap passes into these energies. This capture is at the level (−1/−2), 1.92 eV above the valence-band top and 3.81 eV below the conduction-band bottom. That isn't among the levels above, since the state at a charge of −2 misses being stable by 0.27 eV where it comes nearest. In that state, with one unpaired electron and 66% of the atoms' spin on one O, it has 7 O at 2.19 to 2.44 Å, where Hf had 7 O at 2.04 to 2.24 Å.", "HSE06 often makes so wide a gap too narrow, by a few tenths of an eV or, in the widest, by over 2 eV, so levels may lie further from one edge or both than is given, and one just inside the true gap may be missed.", "The search didn't go past a charge of +1, at which two O are bonded to each other. Such a state can often take a further hole, so a higher charge may be stable.", "The search can miss holes that are trapped on separate anions, and the hybrid was given a further start for them only where its notes say so, on one choice of atoms. So a state with several holes may lie lower than any here, by some tenths of an eV or more, which would move or add levels on the valence band's side."], "on DD-RSH-CAM": ["Our DFT code then relaxed the perfect cell and seven of the defect's structures in DD-RSH-CAM, on the same lattice. The perfect cell's atoms moved by up to 0.02 Å, which gained 0.04 eV, and the defect's structures were given the same moves beforehand. The valence-band top and the gap of 6.84 eV are DD-RSH-CAM's by our DFT code for the crystal's own cell, whose atoms were relaxed likewise, but on a k-mesh and with its symmetry kept. That widened the gap by 0.09 eV. DD-RSH-CAM's share of exact exchange falls from 100% at short range to 22% at long range, which is the inverse of the crystal's electronic permittivity, and is half way between at 0.3 Å. Where a band edge is made of d levels whose shell isn't full, DD-RSH-CAM's gap can be far too wide: by 1 to 3 eV in the monoxides from MnO to NiO (Liu et al., 2020, J. Phys.: Condens. Matter 32, 015502). In our tests it is 0.7 eV too wide in TiO₂, whose shell is empty, and in LiCoO₂, whose cobalt has no moment, it is 6.5 eV where HSE06 gives 4.2.", "At each structure's end our DFT code searched for a lower electronic state, with the net spin free. The atoms were held in that search, so it can miss a state that is lower only once they have moved. For the states that count it found none more than 0.03 eV lower.", "At a charge of +1 the defect was also relaxed from this hybrid's state at a charge of 0, with a further hole put on another O nearby, which gave no clearly lower state with that hole trapped.", "With r²SCAN, VASP also relaxed the states that are stable or nearly so in a larger supercell, of 144 atoms whose images lie 12.4 Å apart, and corrected them likewise. That changed their energies by +0.03 eV at +1, +0.08 eV at −1, +0.01 eV at −2 and +0.05 eV at −3. DD-RSH-CAM wasn't run in that cell, and its energies at those charges are given the same changes. Any other charge takes the change of the nearest one that was repeated without a trapped carrier. Where its own hole is spread and not trapped, that state takes the change of the one without it.", "As the Fermi level rises through the gap, the defect's charge goes from +1 to 0, then −1, then −3. (+1/0) lies 1.46 eV above the valence-band top and 5.39 eV below the conduction-band bottom. (0/−1) lies 2.25 eV above the valence-band top and 4.59 eV below the conduction-band bottom. (−1/−3) lies 2.38 eV above the valence-band top and 4.46 eV below the conduction-band bottom. It takes more than one electron at once (negative U), and there the charge −2 lies 0.11 eV higher.", "Counting from the valence-band top, the study from r²SCAN's energies, in HSE06's gap of 5.7 eV, has (+1/−1) unsettled at 0.89 eV; (−1/−2) unsettled at 1.22 eV; (−2/−3) at 1.65 eV. That puts (−2/−3) 4.03 eV below HSE06's conduction-band bottom. That study's energy at a charge of −2 isn't plain r²SCAN's, whose self-interaction tends to spread a carrier. The trapped hole's energy is taken from its orbital, as calculated in the same structure without that carrier. Not all of that study's levels are settled.", "At a charge of −3, it has 7 O at 2.18 to 2.47 Å, where Hf had 7 O at 2.04 to 2.25 Å. At a charge of −1, it has 7 O at 2.18 to 2.42 Å, where Hf had 7 O at 2.04 to 2.25 Å, and one O atom has moved 1.0 Å off its site, and two O have formed a bond of 1.45 Å. At a charge of 0, with one unpaired electron and 91% of the atoms' spin on two O, it has 7 O at 2.13 to 2.41 Å, where Hf had 7 O at 2.04 to 2.25 Å, and lies 0.3 Å off the site, and one O atom has moved 1.1 Å off its site, and two O have formed a bond of 1.28 Å. At a charge of +1, it has 5 O at 2.03 to 2.17 Å, where Hf had 7 O at 2.04 to 2.25 Å (of which 2 O are now 2.50 to 2.53 Å away), and lies 0.7 Å off the site, and one O atom has moved 1.5 Å off its site, and two O have formed a bond of 1.37 Å.", "The defect's own relaxation in DD-RSH-CAM gained 0.22 eV at +1, 0.21 eV at 0, 0.06 eV at −1, 0.86 eV at −2 and 0.01 eV at −3. With self-interaction taken out, the study in r²SCAN traps a hole 1.65 eV from the valence-band top, at a charge of −2. Methods can differ by half an eV or more on such a carrier, even on one structure.", "The following capture's numbers are only for information, and aren't settled, since one of its two states isn't counted as stable. At a charge of −1 the defect can capture an electron from the conduction-band bottom, which frees 4.35 eV. The atoms then move, by 6.6 amu^½ Å in mass-weighted distance, and give 4.33 eV to phonons, so the emission peaks at 0.02 eV. Of that relaxation, 0.29 eV is the correction for the cell's size, mostly for the ions' polarisation beyond it. The motion and its forces are only those within the cell. By the forces that set off that motion, the phonons' mean energy is 39 meV, and so the Huang–Rhys factor is 111. That makes the band 0.97 eV wide at half its height in the cold, and 1.21 eV at 300 K. The two states' parabolas cross 0.00 eV up, which is the classical barrier to capture without light. Any error in DD-RSH-CAM's gap passes into these energies. This capture is at the level (−1/−2), 2.49 eV above the valence-band top and 4.35 eV below the conduction-band bottom. That isn't among the levels above, since the state at a charge of −2 misses being stable by 0.11 eV where it comes nearest. In that state, with one unpaired electron and 86% of the atoms' spin on one O, it has 7 O at 2.18 to 2.47 Å, where Hf had 7 O at 2.04 to 2.25 Å.", "The search didn't go past a charge of +1, at which two O are bonded to each other. Such a state can often take a further hole, so a higher charge may be stable.", "The search can miss holes that are trapped on separate anions, and the hybrid was given a further start for them only where its notes say so, on one choice of atoms. So a state with several holes may lie lower than any here, by some tenths of an eV or more, which would move or add levels on the valence band's side."]}, "run_times": ["HSE06 single point, with a search for lower states, in our DFT code, 2 runs (72 atoms): 16 to 21 s each on one H200.", "HSE06 relaxation, with a search for lower states, in our DFT code, 3 runs (72 atoms): 21 to 29 s each on one H100.", "HSE06 band edges of the host in our DFT code (12 atoms): 18 s on 16 vCPUs (AMD EPYC).", "HSE06 relaxation of the host's own cell in our DFT code (12 atoms): 77 s on 8 vCPUs (AMD EPYC).", "HSE06 band edges of the host in our DFT code (12 atoms): 34 s on 8 vCPUs (AMD EPYC).", "HSE06 relaxation, with a search for lower states, in our DFT code, 4 runs (72 atoms): 20 to 43 s each on one H200.", "DD-RSH-CAM single point, with a search for lower states, in our DFT code (72 atoms): 35 s on one H100.", "DD-RSH-CAM relaxation, with a search for lower states, in our DFT code, 7 runs (72 atoms): 17 to 66 s each on one H200.", "DD-RSH-CAM band edges of the host in our DFT code (12 atoms): 44 s on 16 vCPUs (AMD EPYC).", "DD-RSH-CAM relaxation of the host's own cell in our DFT code (12 atoms): 110 s on 8 vCPUs (AMD EPYC).", "DD-RSH-CAM band edges of the host in our DFT code (12 atoms): 155 s on 8 vCPUs (Intel Xeon).", "HSE06 relaxation, with a search for lower states, in our DFT code (72 atoms): 3,919 s on 8 vCPUs (Intel Xeon).", "DD-RSH-CAM relaxation, with a search for lower states, in our DFT code (72 atoms): 4,454 s on 8 vCPUs (AMD EPYC).", "DD-RSH-CAM single point, with a search for lower states, in our DFT code (72 atoms): 28 s on one H200.", "HSE06 single point of a reference in our DFT code, 2 runs (1 to 2 atoms): 18 to 61 s each on 8 vCPUs (AMD EPYC).", "r²SCAN single point, with a search for lower states, in our DFT code, 5 runs (72 atoms): 45 to 152 s each on 8 vCPUs (AMD EPYC, Intel Xeon).", "r²SCAN single point of a reference in our DFT code, 2 runs (1 to 2 atoms): 4 to 7 s each on 8 vCPUs (AMD EPYC)."]}